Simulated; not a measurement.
{"formula": "K4CuV5O15Cl", "space_group": "P4", "property": "infrared spectrum", "method": {"name": "r²SCAN, from the harmonic vibrations at Γ and the Born charges, with those charges from Berry phases, and with the electronic permittivity in HSE06", "program": "dft", "known_error": "In our tests of r²SCAN on 200 measured infrared and Raman lines of 41 crystals, half of the frequencies were within 1.6% and nine in ten within 7%, soft ones worst, but no intensity was compared with a measurement; none of those tests was on a magnet."}, "notes": ["In our tests HSE06's electronic permittivity was 5% below the measured one in MnO, and 7 to 25% below PBEsol+U's in four oxides.", "By symmetry, the optical modes are 16B, seen in Raman spectra alone; and 19A + 20E, seen in both Raman and infrared spectra.", "Only a few kinds of bond are examined in naming a mode's motion, so it may also stretch others.", "The lines are at their harmonic, transverse frequencies. Stability away from Γ wasn't calculated. Intensities are areas, averaged over directions and for a mole of the formula as it's written. A relative one has the largest as 100, and is null where symmetry forbids the line. Brackets give the direction of the field that is absorbed. Only the main shares of the kinetic energy are given.", "The remaining notes are on the crystal's structure and ground state.", "r²SCAN can choose the wrong magnetic order, or give one to a crystal that really has none."], "caution": "The crystal's structure or ground state is in some doubt; see the notes after the results.", "structure": {"cell": {"a": 8.841, "c": 5.466}, "sites": [["K", "4d", 0.1533, 0.3149, 0], ["Cu", "1a", 0, 0, 0.4069], ["V", "1b", 0.5, 0.5, 0.4377], ["V", "4d", 0.138, 0.6303, 0.4703], ["O", "1b", 0.5, 0.5, 0.7268], ["O", "2c", 0, 0.5, 0.3507], ["O", "4d", 0.0929, 0.8028, 0.3686], ["O", "4d", 0.1396, 0.622, 0.7687], ["O", "4d", 0.3143, 0.5836, 0.3455], ["Cl", "1a", 0, 0, 0.8707]], "relaxed_in": "r²SCAN", "starting_structure": "a measured one from the Crystallography Open Database"}, "values": {"infrared_active_lines": 39, "strongest_line_cm-1": 696, "its_intensity_km_per_mol": 7793, "total_intensity_km_per_mol": 23839, "highest_polar_longitudinal_frequency_cm-1": 1060, "lines": [{"frequency_cm-1": 64, "symmetry": "E (⊥ c)", "relative_intensity": 0, "raman_active": true, "kinetic_energy": "K 49%, O 29%, V 16%"}, {"frequency_cm-1": 71, "symmetry": "A (∥ c)", "relative_intensity": 0, "raman_active": true, "kinetic_energy": "O 46%, Cu 19%, V 17%"}, {"frequency_cm-1": 72, "symmetry": "B", "relative_intensity": null, "raman_active": true, "kinetic_energy": "K 85%"}, {"frequency_cm-1": 84, "symmetry": "E (⊥ c)", "relative_intensity": 0, "raman_active": true, "kinetic_energy": "K 51%, O 27%, V 17%"}, {"frequency_cm-1": 87, "symmetry": "B", "relative_intensity": null, "raman_active": true, "kinetic_energy": "O 42%, V 41%, K 17%"}, {"frequency_cm-1": 89, "symmetry": "A (∥ c)", "relative_intensity": 0, "raman_active": true, "kinetic_energy": "K 73%, O 17%"}, {"frequency_cm-1": 97, "symmetry": "E (⊥ c)", "relative_intensity": 0, "raman_active": true, "kinetic_energy": "O 46%, K 24%, V 24%"}, {"frequency_cm-1": 101, "symmetry": "A (∥ c)", "relative_intensity": 0, "raman_active": true, "kinetic_energy": "K 42%, O 26%, Cu 25%"}, {"frequency_cm-1": 106, "symmetry": "B", "relative_intensity": null, "raman_active": true, "kinetic_energy": "K 81%"}, {"frequency_cm-1": 112, "symmetry": "B", "relative_intensity": null, "raman_active": true, "kinetic_energy": "O 61%, V 20%, K 19%"}, {"frequency_cm-1": 113, "symmetry": "A (∥ c)", "relative_intensity": 1, "raman_active": true, "kinetic_energy": "K 82%"}, {"frequency_cm-1": 114, "symmetry": "E (⊥ c)", "relative_intensity": 1, "raman_active": true, "kinetic_energy": "K 41%, O 40%"}, {"frequency_cm-1": 118, "symmetry": "E (⊥ c)", "relative_intensity": 0, "raman_active": true, "kinetic_energy": "K 47%, O 32%"}, {"frequency_cm-1": 124, "symmetry": "E (⊥ c)", "relative_intensity": 4, "raman_active": true, "kinetic_energy": "K 45%, O 30%, Cl 17%"}, {"frequency_cm-1": 125, "symmetry": "A (∥ c)", "relative_intensity": 2, "raman_active": true, "kinetic_energy": "O 34%, Cu 28%, K 22%"}, {"frequency_cm-1": 131, "symmetry": "B", "relative_intensity": null, "raman_active": true, "kinetic_energy": "K 78%, O 18%"}, {"frequency_cm-1": 135, "symmetry": "A (∥ c)", "relative_intensity": 1, "raman_active": true, "kinetic_energy": "O 73%"}, {"frequency_cm-1": 144, "symmetry": "E (⊥ c)", "relative_intensity": 1, "raman_active": true, "kinetic_energy": "Cl 51%, O 28%"}, {"frequency_cm-1": 150, "symmetry": "A (∥ c)", "relative_intensity": 0, "raman_active": true, "kinetic_energy": "O 44%, K 37%"}, {"frequency_cm-1": 158, "symmetry": "B", "relative_intensity": null, "raman_active": true, "kinetic_energy": "O 69%, K 19%"}, {"frequency_cm-1": 169, "symmetry": "E (⊥ c)", "relative_intensity": 2, "raman_active": true, "kinetic_energy": "O 64%, V 19%"}, {"frequency_cm-1": 185, "symmetry": "A (∥ c)", "relative_intensity": 0, "raman_active": true, "kinetic_energy": "Cl 56%, O 31%"}, {"frequency_cm-1": 191, "symmetry": "A (∥ c)", "relative_intensity": 0, "raman_active": true, "kinetic_energy": "O 66%, V 30%"}, {"frequency_cm-1": 209, "symmetry": "E (⊥ c)", "relative_intensity": 1, "raman_active": true, "kinetic_energy": "O 57%, Cu 22%, V 20%"}, {"frequency_cm-1": 225, "symmetry": "A (∥ c)", "relative_intensity": 0, "raman_active": true, "kinetic_energy": "O 69%, V 23%"}, {"frequency_cm-1": 242, "symmetry": "E (⊥ c)", "relative_intensity": 2, "raman_active": true, "kinetic_energy": "O 79%"}, {"frequency_cm-1": 247, "symmetry": "B", "relative_intensity": null, "raman_active": true, "kinetic_energy": "O 68%, V 31%"}, {"frequency_cm-1": 277, "symmetry": "E (⊥ c)", "relative_intensity": 6, "raman_active": true, "kinetic_energy": "O 74%"}, {"frequency_cm-1": 292, "symmetry": "B", "relative_intensity": null, "raman_active": true, "kinetic_energy": "O 88%"}, {"frequency_cm-1": 327, "symmetry": "A (∥ c)", "relative_intensity": 0, "raman_active": true, "kinetic_energy": "O 62%, V 37%"}, {"frequency_cm-1": 327, "symmetry": "B", "relative_intensity": null, "raman_active": true, "kinetic_energy": "O 98%"}, {"frequency_cm-1": 333, "symmetry": "E (⊥ c)", "relative_intensity": 18, "raman_active": true, "kinetic_energy": "O 73%, V 24%"}, {"frequency_cm-1": 345, "symmetry": "E (⊥ c)", "relative_intensity": 9, "raman_active": true, "kinetic_energy": "O 87%"}, {"frequency_cm-1": 345, "symmetry": "B", "relative_intensity": null, "raman_active": true, "kinetic_energy": "O 90%"}, {"frequency_cm-1": 354, "symmetry": "A (∥ c)", "relative_intensity": 0, "raman_active": true, "kinetic_energy": "O 83%, V 16%"}, {"frequency_cm-1": 357, "symmetry": "E (⊥ c)", "relative_intensity": 2, "raman_active": true, "kinetic_energy": "O 76%, V 19%"}, {"frequency_cm-1": 363, "symmetry": "A (∥ c)", "relative_intensity": 0, "raman_active": true, "kinetic_energy": "O 75%, V 23%"}, {"frequency_cm-1": 379, "symmetry": "B", "relative_intensity": null, "raman_active": true, "kinetic_energy": "O 86%"}, {"frequency_cm-1": 386, "symmetry": "E (⊥ c)", "relative_intensity": 6, "raman_active": true, "kinetic_energy": "O 61%, V 26%"}, {"frequency_cm-1": 435, "symmetry": "B", "relative_intensity": null, "raman_active": true, "kinetic_energy": "O 89%"}, {"frequency_cm-1": 467, "symmetry": "E (⊥ c)", "relative_intensity": 34, "raman_active": true, "kinetic_energy": "O 57%, V 43%", "motion": "stretches V–O"}, {"frequency_cm-1": 489, "symmetry": "A (∥ c)", "relative_intensity": 2, "raman_active": true, "kinetic_energy": "O 73%, V 27%"}, {"frequency_cm-1": 537, "symmetry": "A (∥ c)", "relative_intensity": 0, "raman_active": true, "kinetic_energy": "V 54%, O 45%"}, {"frequency_cm-1": 544, "symmetry": "B", "relative_intensity": null, "raman_active": true, "kinetic_energy": "O 50%, V 50%"}, {"frequency_cm-1": 696, "symmetry": "E (⊥ c)", "relative_intensity": 100, "raman_active": true, "kinetic_energy": "O 71%, V 29%", "motion": "stretches V–O"}, {"frequency_cm-1": 708, "symmetry": "B", "relative_intensity": null, "raman_active": true, "kinetic_energy": "O 65%, V 34%", "motion": "stretches V–O"}, {"frequency_cm-1": 830, "symmetry": "E (⊥ c)", "relative_intensity": 68, "raman_active": true, "kinetic_energy": "O 77%, V 23%", "motion": "stretches V–O"}, {"frequency_cm-1": 897, "symmetry": "B", "relative_intensity": null, "raman_active": true, "kinetic_energy": "O 74%, V 26%", "motion": "stretches V–O"}, {"frequency_cm-1": 918, "symmetry": "E (⊥ c)", "relative_intensity": 16, "raman_active": true, "kinetic_energy": "O 76%, V 24%", "motion": "stretches V–O"}, {"frequency_cm-1": 927, "symmetry": "A (∥ c)", "relative_intensity": 2, "raman_active": true, "kinetic_energy": "O 83%, V 17%", "motion": "stretches V–O"}, {"frequency_cm-1": 950, "symmetry": "E (⊥ c)", "relative_intensity": 0, "raman_active": true, "kinetic_energy": "O 84%, V 16%", "motion": "stretches V–O"}, {"frequency_cm-1": 958, "symmetry": "B", "relative_intensity": null, "raman_active": true, "kinetic_energy": "O 79%, V 21%", "motion": "stretches V–O"}, {"frequency_cm-1": 964, "symmetry": "A (∥ c)", "relative_intensity": 14, "raman_active": true, "kinetic_energy": "O 79%, V 21%", "motion": "stretches V–O"}, {"frequency_cm-1": 977, "symmetry": "A (∥ c)", "relative_intensity": 4, "raman_active": true, "kinetic_energy": "O 75%, V 25%", "motion": "stretches V–O"}, {"frequency_cm-1": 1046, "symmetry": "A (∥ c)", "relative_intensity": 5, "raman_active": true, "kinetic_energy": "O 76%, V 24%", "motion": "stretches V–O"}]}, "ground_state": {"method": "r²SCAN", "program": "dft", "energy_above_hull_meV_per_atom": 0, "magnetic_order": "ferromagnetic", "kind_of_order_is_decided_in_this_method": false}, "notes_on_the_results": {"notes": ["The Born charges, as means over directions and each element's atoms, are 1.23 for K, 2.48 for Cu, 4.22 for V, −1.82 for O and −1.19 for Cl. A line's dipole needn't follow from the mean Born charges, since their principal values run from 2.05 to 7.74 for V and from −5.78 to −0.57 for O.", "The remaining notes are on the crystal's structure and ground state.", "The magnetic order is undecided, since the lowest states are too close to rank with confidence.", "The gap depends on the order: in r²SCAN and on the same k-points, another state, with opposed spins and no net moment, has a gap that is 0.20 eV wider.", "Without a U, the gap in r²SCAN of a compound with moments on an open d shell can be several times too narrow."]}, "run_times": {"this_property": ["r²SCAN finite-difference Γ-point phonons with their ground state (26 atoms, 90 k-points, spin-polarised): 32 min on 16 vCPUs (Intel Xeon).", "r²SCAN single point with Berry-phase polarisation, 46 runs (26 atoms, 175 k-points, spin-polarised): 40 s to 4.3 min each on 16 vCPUs, summing to 99 min.", "HSE06 single point (26 atoms, 24 k-points, spin-polarised): 91 s on 16 vCPUs (Intel Xeon).", "HSE06 DFPT permittivity and Born charges with their ground state (26 atoms, 24 k-points, further k-points of its own for the field's response, spin-polarised): 9.8 min on 32 vCPUs (AMD EPYC).", "Together these used 40 vCPU-hours."]}}